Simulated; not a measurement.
{"formula": "SrLa2Ni4Ga2", "space_group": "C2/m", "property": "optical response and colour of a metal", "method": {"name": "r²SCAN", "program": "dft", "known_error": "In our tests on 21 metals, its reflectance near 633 nm missed the measured one by 4 percentage points in the median, but by 19 to 28 in copper, TiN and AuAl₂, and in an earlier test by 38 in VN."}, "notes": ["The spectrum is that of independent particles, without local fields or spin–orbit coupling. The free electrons' damping isn't calculated, but taken as 0.1 eV. The transitions between bands are smeared by 0.1 eV, and their lifetimes, which would smooth peaks and dips, are left out.", "A reflectance is a flat surface's at normal incidence, and the colour is that of its mirror reflection in daylight. They and ε are means over polarisations. The film is free-standing and has that mean ε, and the sunlight is AM1.5G. The sphere is far smaller than the wavelength, and a value for a range is a mean over photon energy.", "r²SCAN misplaces the f levels of La, so the transitions from or to them are unreliable.", "The lowest plasmon is taken as the first energy at which ε₁ rises through zero with an ε₂ under 2, or under 5 if that zero is sharp. The strongest peak of energy loss can lie far higher. Over 8 eV ε₁ often grazes zero, so the plasmon can be many eV wide, and another zero could have counted. Its energy hasn't been tested against measurement."], "values": {"unscreened_plasma_energy_of_free_electrons_eV": 3.12, "least_unscreened_plasma_energy_over_polarisations_eV": 2.4, "polarisation_of_plasmon_and_onset": "in the direction in which the crystal conducts best", "lowest_plasmon_eV": 12.22, "interband_onset_eV": null, "reflectance_percent": {"450 nm": 52, "550 nm": 53, "633 nm": 54, "650 nm": 54}, "permittivity_at_633_nm": {"ε1": -1.2, "ε2": 18}, "interband_ε2": {"0.5 eV": 71, "0.75 eV": 49, "1 eV": 36, "1.25 eV": 24, "1.5 eV": 19, "2 eV": 18, "3 eV": 12, "5 eV": 5.6}, "plasmonic_quality_−ε1/ε2_at_633_nm": 0.06, "colour_CIELAB": {"L*": 78, "a*": 0, "b*": 2, "C*": 2}, "sunlight_absorbed_by_an_opaque_piece_percent": 42, "daylight_through_a_10_nm_film_percent": 26, "width_of_hyperbolic_range_eV": 0.0, "absorption_of_a_small_sphere_in_water_um2_per_um3": {"400 to 700 nm": 18, "700 to 1350 nm": 5.7}, "mean_interband_ε2_from_800_to_2500_nm": 38}, "structure": {"cell": {"a": 10.611, "b": 4.175, "c": 8.191, "beta": 100.01}, "sites": [["Sr", "2a", 0, 0, 0], ["La", "4i", 0.3821, 0, 0.6195], ["Ni", "4i", 0.0924, 0, 0.6349], ["Ni", "4i", 0.2551, 0, 0.9106], ["Ga", "4i", 0.3176, 0, 0.2123]], "relaxed_in": "r²SCAN", "starting_structure": "a calculated one from the Open Quantum Materials Database"}, "ground_state": {"method": "r²SCAN", "program": "dft", "energy_above_hull_meV_per_atom": 32, "magnetic_order": "none"}, "notes_on_the_results": {"notes": ["The free electrons' plasma energy is 3.12 eV (4.0 along b, 2.8 at 36° from c and 2.4 at 26° from a). The plasmon is given for light polarised in the direction in which the crystal conducts best. With the transitions between bands, the lowest plasmon lies at 12.22 eV, where that polarisation's ε₁ rises through zero and ε₂, with the free electrons' part, is 0.76.", "For light polarised in the direction in which the crystal conducts best, the ε₂ of the transitions between bands is already over 1 at 0.3 eV, the lowest energy that is looked at, so no onset is given. A clear window, in which it stays under 1 just above the plasmon, is looked for only where the plasmon lies under 5 eV.", "At 633 nm, by axis, ε is −4.4 + 17i along b, −4.2 + 19i at 37° from c and 5.0 + 18i at 27° from a. Depending on the polarisation, the reflectance runs from 48 to 57%, a contrast of 9 points.", "The absorption of a small sphere of it in water has no strong, clear peak between 0.5 and 5 eV, but rises to 86 μm² per μm³ by 5 eV. The sphere's plasmon needs ε₁ near −3.5 and a small ε₂.", "From 0.41 eV to 3.20 eV, ε₁ is negative for one polarisation and positive for another, and that is the widest of several such stretches. But to count as hyperbolic it has to be larger in size than ε₂ in both, and no such range is 0.05 eV wide. Within that stretch it comes nearest at 1.64 eV, where ε is −6.8 + 17i along b and 7.0 + 18i at 35° from a."]}, "run_times": {"this_property": ["r²SCAN single point with independent-particle optics (9 atoms, 384 k-points, 167 bands, k·p interpolation between the k-points): 74 s on 16 vCPUs (AMD EPYC)."]}}